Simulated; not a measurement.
{"formula": "C4H10N8NiS2", "space_group": "C2/c", "property": "relaxed structure and formation energy", "method": {"name": "r²SCAN+rVV10", "program": "dft", "known_error": "On molecular and organic crystals with hydrogen in our tests, none with a Hubbard U, it put 14 formation energies 0.1 eV per atom below their measured enthalpies, and made volumes 5% too small, on average. Its competing phases and elements may have used any of our builds. Put on one zero, their energies agreed within 0.13 meV per atom in nine of ten, but about one magnetic run in fifty ended in another state."}, "notes": ["DFT took every step of the relaxation. No distortion of lower symmetry was looked for, except any that an order of spins or orbitals brings, so the crystal may be unstable against one.", "The hull is built from a list of measured and predicted phases of these elements, in the same method. Most of those were relaxed by a learned potential and then loosely by DFT, which in a few left the potential's cell as it was.", "In our tests the cohesive energies of 22 transition metals missed by 0.4 eV per atom on average, and a compound carries its elements' errors in proportion.", "The formation energy leaves out zero-point energy, which matters with so much hydrogen, and in our tests those of compounds rich in N–H bonds lay 0.06 to 0.19 eV per atom below their measured enthalpies.", "The cohesive energy is relative to free atoms, and not to free molecules.", "An organic compound can lie far above the hull and still keep, since its bonds change only over high barriers.", "The groups are judged by their atoms' distances, and leave out bonds to metals.", "A label such as C1 counts that element's sites, in the structure's order.", "The formation energy is relative to ferromagnetic fcc Ni, graphite, N₂ molecules, H₂ molecules and orthorhombic S₈.", "Our list of phases has no other structure of this formula, so none was compared.", "In a crystal of molecules, the gap in r²SCAN+rVV10 was typically 35 to 45% narrower than by G₀W₀ in our tests."], "values": {"formation_energy_eV_per_atom": -0.22, "energy_above_hull_meV_per_atom": 55, "cohesive_energy_eV_per_atom": 4.37, "band_gap_eV": 2.33, "gap_is_direct": false, "least_direct_gap_eV": 2.35, "density_g_per_cm3": 2.05, "volume_Å3_per_atom": 9.49, "magnetic_order": "none", "covalent_groups_of_non_metals_per_formula_unit": {"C2H5N4S": 2}, "dimensions_of_bonding": 0, "is_polar": false, "nearest_neighbours_Å": {"N–H": 1.01, "C–N": 1.3, "C–S": 1.72, "Ni–N": 1.84}, "neighbours": {"Ni": "4 N (2 at 1.84 and 2 at 1.86 Å) [NiN₄ square]", "C1": "2 N at 1.30 and 1.37 Å (120° apart) and 1 S at 1.72 Å", "C2": "3 N (1 at 1.30, 1 at 1.35 and 1 at 1.37 Å)", "N1 and N2": "1 H at 1.02 Å, 1 C at 1.30 Å and 1 Ni at 1.84 to 1.86 Å (C–N–Ni 128 to 130°)", "N3": "1 H at 1.02 Å and 2 C at 1.37 Å (C–N–C 126°)", "N4": "2 H at 1.01 Å (117° apart) and 1 C at 1.35 Å", "H1, H2 and H3": "1 N at 1.01 to 1.02 Å, facing 1 S at 2.54 to 2.74 Å (N–H···S 134 to 154°)", "H4": "1 N at 1.02 Å, facing 1 S at 2.35 Å (N–H···S 157°)", "H5": "1 N at 1.01 Å, facing 1 N at 2.67 Å (N–H···N 119°)", "S": "1 C at 1.72 Å"}, "lowest_mixture_of_other_formulas": [{"formula": "C3H6N6", "space_group": "P2_1/c", "share_of_atoms": 0.733, "formation_energy_eV_per_atom": -0.23}, {"formula": "(NH4)2S", "space_group": "Fm-3m", "share_of_atoms": 0.147, "formation_energy_eV_per_atom": -0.377, "structure_is_from": "OQMD"}, {"formula": "NiS2", "space_group": "Pa-3", "share_of_atoms": 0.06, "formation_energy_eV_per_atom": -0.46, "structure_is_from": "the Materials Project"}, {"formula": "Ni3S4", "space_group": "Fd-3m", "share_of_atoms": 0.047, "formation_energy_eV_per_atom": -0.506, "structure_is_from": "the Materials Project"}, {"formula": "C", "share_of_atoms": 0.013}], "energy_above_that_mixture_meV_per_atom": 55}, "measured": ["Measured at 295 K: a = 14.804 Å, b = 7.899 Å, c = 9.122 Å and β = 111.73° (Kabir et al., Acta Crystallographica E, 2002; COD 2201583). The relaxed volume is 4.2% smaller. In the measured cell, the relaxed fractional coordinates put every atom but H within 0.06 Å of its measured place, and every H within 0.31 Å. A measured place of H is often rough, above all where it was found with X-rays, which hardly see H and put it too near the atom that it is bonded to.", "Measured: volume 9.91 Å³/atom (295 K, diffraction)."], "structure": {"cell": {"a": 14.638, "b": 7.884, "c": 8.935, "beta": 113}, "sites": [["Ni", "4e", 0, 0.1008, 0.25], ["C", "8f", 0.1114, 0.2575, 0.0862], ["C", "8f", 0.1384, 0.047, 0.6351], ["N", "8f", 0.0522, 0.2686, 0.1632], ["N", "8f", 0.07, 0.0658, 0.693], ["N", "8f", 0.1602, 0.1081, 0.0892], ["N", "8f", 0.1901, 0.1769, 0.6085], ["H", "8f", 0.0172, 0.3833, 0.1439], ["H", "8f", 0.0661, 0.1876, 0.7283], ["H", "8f", 0.1771, 0.2966, 0.6361], ["H", "8f", 0.2118, 0.111, 0.0381], ["H", "8f", 0.2569, 0.1539, 0.6044], ["S", "8f", 0.1317, 0.4215, 0.9752]], "relaxed_in": "r²SCAN+rVV10", "before_relaxation": {"source": "a measured one from the Crystallography Open Database", "space_group": "C2/c", "cell": {"a": 14.804, "b": 7.899, "c": 9.122, "beta": 111.73}, "sites": [["Ni", "4e", 0, 0.1058, 0.25], ["C", "8f", 0.111, 0.2603, 0.0852], ["C", "8f", 0.1363, 0.0425, 0.6339], ["N", "8f", 0.0518, 0.2721, 0.1605], ["N", "8f", 0.0695, 0.0598, 0.6914], ["N", "8f", 0.1584, 0.1121, 0.0882], ["N", "8f", 0.1902, 0.1706, 0.6115], ["H", "8f", 0.029, 0.375, 0.157], ["H", "8f", 0.064, 0.152, 0.714], ["H", "8f", 0.174, 0.262, 0.619], ["H", "8f", 0.207, 0.111, 0.056], ["H", "8f", 0.241, 0.165, 0.607], ["S", "8f", 0.133, 0.4226, 0.9761]]}}, "notes_on_the_results": {"notes": ["Through its 4 N, Ni shares corners with 4 C. Through its 2 N and 1 S, C1 shares corners with 1 Ni and 1 C (C–N–C 126°). Through its 3 N, C2 shares corners with 1 Ni and 1 C (C–N–C 126°).", "The strongest bonds, judged by their lengths, form separate NiC₄N₈H₁₀S₂ groups, and the shortest contact between those is H–H at 2.35 Å. Between atoms other than H it is C–N at 3.16 Å.", "Started from a learned potential's guess instead, DFT ends with 8 of the 50 atoms over 0.15 Å from the places that are given, by up to 0.88 Å for H. That is 36 meV higher for all 50 atoms together, though on another k-mesh.", "The relaxed crystal is itself among the listed phases, one from the Materials Project, and the Materials Project or the COD lists a sample in its space group.", "No moments survive from a start with parallel spins.", "The band gap is indirect, from the zone-boundary point k = (1, 0, 0) to a point near k = (1, 0.29, 0). At their nearest, the two edges' k-points lie 0.23 Å⁻¹ apart. The least direct gap lies at the zone-boundary point k = (1, 0, 0). Here k is in the reciprocal axes of the conventional cell."]}, "run_times": {"relaxation_and_ground_state": ["The learned potential PET-OMat, first guess at the structure, which DFT may not use (50 atoms): 17 s on 4 vCPUs (Intel Xeon).", "r²SCAN+rVV10 single point, 2 runs (50 atoms, 3×3×3 k-mesh, spin-polarised): 18 to 21 s each on 16 vCPUs (Intel Xeon).", "r²SCAN+rVV10 relaxation, 7 runs (50 atoms): from 10 s (3×3×3 k-mesh, 6 steps) to 53 s (3×3×3 k-mesh, 13 steps) on 16 vCPUs, summing to 2.5 min.", "r²SCAN+rVV10 single point with band energies, 2 runs (50 atoms, 3×3×3 k-mesh): 15 s (bands at 14 k-points) and 38 s (bands at 65 k-points) on 16 vCPUs (Intel Xeon).", "Together these used 66 vCPU-minutes."]}}